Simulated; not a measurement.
{"formula": "CaPdSb2", "space_group": "Cmcm", "property": "Mössbauer parameters", "of": {"nucleus": "121Sb"}, "method": {"name": "r²SCAN+rVV10", "program": "dft", "known_error": "In our tests its isomer shifts missed 16 measured ones by 0.5 mm/s on average, and its quadrupole couplings missed 83 measured ones of various elements, three of them Sb's, by 10% in the median."}, "notes": ["The parameters are for atoms at rest. Velocities are for the γ ray of 37.13 keV. The coupling is eQVzz, for the ground level's tabulated quadrupole moment Q of −543 mb (Stone, IAEA, INDC(NDS)-0833, 2021). A site's number counts its element's sites in the structure's order.", "The isomer shift is against InSb, from the density at the nucleus by a straight line that is fitted to the measured shifts of 16 sites. In our tests that line put InSb itself at +0.47 mm/s, and not at zero. How well it ranks similar crystals hasn't been tested.", "Spin–orbit coupling is left out, which can move the gradients at and beside Sb. In our tests it moved some heavy elements' by next to nothing, and Bi's in Bi₂Se₃ by over half."], "caution": "The crystal's structure or ground state is in some doubt; see the notes after the results.", "values": {"sites": {"Sb1": {"isomer_shift_mm_per_s": -0.47, "quadrupole_coupling_mm_per_s": -12.94, "Vzz_1e21_V_per_m2": 29.5, "asymmetry": 0.18, "Vzz_axis": "along c"}, "Sb2": {"isomer_shift_mm_per_s": -0.67, "quadrupole_coupling_mm_per_s": 9.37, "Vzz_1e21_V_per_m2": -21.4, "asymmetry": 0.7, "Vzz_axis": "along b"}}, "mean_isomer_shift_mm_per_s": -0.57}, "structure": {"cell": {"a": 4.337, "b": 18.544, "c": 4.992}, "sites": [["Ca", "4c", 0, 0.1035, 0.25], ["Pd", "4c", 0, 0.3236, 0.25], ["Sb", "4c", 0, 0.4631, 0.25], ["Sb", "4c", 0, 0.7399, 0.25]], "relaxed_in": "r²SCAN+rVV10", "starting_structure": "a guess, made by putting other elements into another crystal's structure, and relaxing or resizing it with learned potentials"}, "ground_state": {"method": "r²SCAN+rVV10", "program": "dft", "energy_above_hull_meV_per_atom": 98, "magnetic_order": "none"}, "notes_on_the_results": {"notes": ["By Löwdin's projections, Sb1's valence shell holds 1.64 s and 3.63 p electrons, of which the p orbital along the axis of Vzz holds 0.96 electrons, and the two across it 1.34 each on average; Sb2's valence shell holds 1.68 s and 3.49 p electrons, of which the p orbital along the axis of Vzz holds 1.35 electrons, and the two across it 1.07 each on average. These counts move charge from anions to cations, so they compare only between sites with like neighbours, and to about 0.03 electron. In our tests such counts followed large changes of a gradient, but not always those of about 10%. In a few test crystals an s electron was worth about −19 mm/s of shift, and a p electron +1.", "The remaining notes are on the crystal's structure and ground state.", "Another structure of this formula, one from Alexandria in space group P4/nmm, lies 58 meV per atom below the crystal."]}, "run_times": {"this_property": ["r²SCAN+rVV10 single point with electric field gradients, 2 runs (8 atoms): 16 s (1,080 k-points) and 27 s (2,160 k-points) on 16 vCPUs.", "r²SCAN+rVV10 single point (8 atoms, 450 k-points): 19 s on 16 vCPUs (Intel Xeon).", "Together these used 17 vCPU-minutes."]}}